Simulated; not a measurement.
{"formula": "Sr2AuAl7", "space_group": "P4mm", "property": "relaxed structure and formation energy", "method": {"name": "r²SCAN", "program": "dft", "known_error": "On alloys and other crystals with few anions or none in our tests, it missed measured formation enthalpies by 0.05 eV per atom and volumes by 1.5% on average. Its competing phases and elements may have used one too. Put on one zero, their energies agreed within 0.13 meV per atom in nine of ten, but about one magnetic run in fifty ended in another state."}, "notes": ["A learned potential took the relaxation's first steps, and DFT finished it. No distortion of lower symmetry was looked for, except any that an order of spins or orbitals brings, so the crystal may be unstable against one.", "The values with spin–orbit coupling rest on a further run, with no atom moved. All the others leave it out.", "The hull is built from a list of measured and predicted phases of these elements, in the same method. Most of those were relaxed by a learned potential and then loosely by DFT, which in a few left the potential's cell as it was.", "In our tests the cohesive energies of 22 transition metals missed by 0.4 eV per atom on average, and a compound carries its elements' errors in proportion.", "The states at the Fermi level are averaged over about 0.1 eV.", "A label such as Sr1 counts that element's sites, in the structure's order.", "The formation energy is relative to fcc Sr (ferromagnetic in r²SCAN, unlike the real metal; the moments lower that metal by about 8 meV per Sr atom), fcc Au and fcc Al."], "caution": "Some of these results are doubtful; see the notes after them.", "structure": {"cell": {"a": 4.343, "c": 11.492}, "sites": [["Sr", "1a", 0, 0, 0], ["Sr", "1b", 0.5, 0.5, 0.4958], ["Au", "1a", 0, 0, 0.378], ["Al", "1a", 0, 0, 0.6019], ["Al", "1b", 0.5, 0.5, 0.1115], ["Al", "1b", 0.5, 0.5, 0.8815], ["Al", "2c", 0.5, 0, 0.2505], ["Al", "2c", 0.5, 0, 0.7439]], "relaxed_in": "r²SCAN", "before_relaxation": {"source": "a guess, made by putting other elements into another crystal's structure, and relaxing or resizing it with learned potentials", "space_group": "P4mm", "cell": {"a": 4.424, "c": 11.12}, "sites": [["Sr", "1a", 0, 0, 0], ["Sr", "1b", 0.5, 0.5, 0.4942], ["Au", "1a", 0, 0, 0.3713], ["Al", "1a", 0, 0, 0.6013], ["Al", "1b", 0.5, 0.5, 0.1108], ["Al", "1b", 0.5, 0.5, 0.8774], ["Al", "2c", 0.5, 0, 0.2484], ["Al", "2c", 0.5, 0, 0.7431]]}}, "values": {"formation_energy_eV_per_atom": -0.408, "energy_above_hull_meV_per_atom": 0, "cohesive_energy_eV_per_atom": 3.62, "band_gap_eV": 0.0, "states_at_fermi_level_per_eV_per_atom": 0.26, "unenhanced_sommerfeld_coefficient_mJ_per_K2_per_mol_of_atoms": 0.61, "density_g_per_cm3": 4.3, "volume_Å3_per_atom": 21.67, "magnetic_order": "none", "formation_energy_with_spin_orbit_eV_per_atom": -0.418, "band_gap_with_spin_orbit_eV": 0.0, "states_at_fermi_level_with_spin_orbit_per_eV_per_atom": 0.25, "dimensions_of_bonding": 3, "is_polar": true, "nearest_neighbours_Å": {"Au–Al": 2.57, "Al–Al": 2.64, "Sr–Al": 3.3}, "neighbours": {"Sr1": "16 Al at 3.33 to 3.66 Å", "Sr2": "12 Al (4 at 3.30, 4 at 3.56 and 4 at 3.58 Å) and 4 Au at 3.36 Å", "Au": "5 Al (1 at 2.57 and 4 at 2.62 Å) and 4 Sr at 3.36 Å", "Al1": "1 Au at 2.57 Å, 4 Al at 2.72 Å and 4 Sr at 3.30 Å", "Al2 and Al3": "5 Al at 2.64 to 2.70 Å and 4 Sr at 3.33 to 3.36 Å", "Al4": "2 Au at 2.62 Å, 6 Al (2 at 2.70 and 4 at 3.07 Å) and 4 Sr (2 at 3.56 and 2 at 3.61 Å) [distorted cuboctahedron]", "Al5": "8 Al (2 at 2.69, 2 at 2.72 and 4 at 3.07 Å) and 4 Sr (2 at 3.58 and 2 at 3.66 Å) [distorted cuboctahedron]"}, "lowest_mixture_of_other_formulas": [{"formula": "SrAl4", "space_group": "I4/mmm", "share_of_atoms": 0.5, "formation_energy_eV_per_atom": -0.26, "structure_is_from": "the Materials Project"}, {"formula": "SrAuAl3", "space_group": "I4mm", "share_of_atoms": 0.5, "formation_energy_eV_per_atom": -0.539, "structure_is_by_analogy": true}], "energy_above_that_mixture_meV_per_atom": -9}, "notes_on_the_results": {"notes": ["Learned potentials relaxed some other structures of this formula and put them higher, and DFT didn't calculate them, so one may still be lower. The nearest is in space group P-4m2, and is estimated to lie about 50 meV per atom higher.", "The relaxed crystal is itself among the listed phases, one built by analogy with a form of La₂AuGa₇.", "No moments survive from a start with parallel spins."]}, "run_times": {"relaxation_and_ground_state": ["The learned potential PET-MAD, first guess at the structure, which DFT may not use (10 atoms): 14 s on 4 vCPUs (Intel Xeon).", "r²SCAN single point, 4 runs (10 atoms): from 10 s (144 k-points, light settings) to 22 s (144 k-points, spin-polarised, light settings) on 4 vCPUs (AMD EPYC), summing to 65 s.", "r²SCAN relaxation, 2 runs (10 atoms): 11 s (196 k-points, 6 steps) and 13 s (384 k-points, 5 steps) on 16 vCPUs (AMD EPYC).", "r²SCAN single point with band energies (10 atoms, 196 k-points, bands at 121 k-points): 14 s on 16 vCPUs (AMD EPYC).", "r²SCAN single point with density of states (10 atoms, 147 k-points, 1,176-point k-mesh for the density of states): 13 s on 16 vCPUs (AMD EPYC).", "r²SCAN+SOC single point with density of states (10 atoms, 147 k-points, 1,176-point k-mesh for the density of states): 35 s on 16 vCPUs (AMD EPYC).", "Together these used 28 vCPU-minutes."]}}